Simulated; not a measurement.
{"formula": "ZnGa2Te4", "space_group": "I-4", "property": "point defect", "of": {"defect": "Zn vacancy"}, "method": {"name": "r²SCAN+rVV10 supercell at one k-point, searched from several starting structures in PBEsol, corrected for its size, and set against HSE06's band edges", "program": "VASP 6.6.1, with our DFT code for the band edges and the permittivity, our DFT code for the search for higher spins, and pydefect 0.10.1 for the correction", "known_error": "This sort of defect wasn't checked systematically, but donors' levels deeper than 0.1 eV were 0.4 eV from measured ones on average, and anion vacancies' 0.6 eV; formation energies were 0.5 eV off for Schottky and Frenkel pairs, nearly all in halides, and a like calculation of neutral oxygen vacancies was 0.8 eV off. Those tests were made without one rule that is used here: a carrier that lies mostly on two atoms is counted as deep, however far they are from the defect."}, "notes": ["Charges from +4 to −2 were calculated, in a supercell of 56 atoms whose images lie 11.9 Å apart. There, at one mean-value k-point, away from Γ, VASP relaxed 26 defect structures with PBEsol, and then, with r²SCAN+rVV10, the best at each charge that the defect held. A relaxation stops, often at its first step in the second functional, once it is predicted to gain under 4 meV more in the first or 8 meV in the second, and that gain is counted. One that runs out of steps may have up to 50 meV left. The size correction (after Kumagai and Oba) uses a static permittivity of 11.4 to 11.9 by axis.", "The remaining notes are on the crystal's structure and ground state.", "The gap in r²SCAN+rVV10 is typically 20 to 30% too narrow, by our tests.", "With spin–orbit coupling a gap in r²SCAN+rVV10 is usually too narrow, so it needn't be nearer the real one than the gap without."], "caution": "Some of these results are doubtful; see the notes after them.", "structure": {"cell": {"a": 5.971, "c": 11.811}, "sites": [["Zn", "2a", 0, 0, 0], ["Ga", "2b", 0, 0, 0.5], ["Ga", "2c", 0, 0.5, 0.25], ["Te", "8g", 0.2327, 0.2645, 0.6335]], "relaxed_in": "r²SCAN+rVV10", "starting_structure": "a calculated one from the Materials Project"}, "values": {"host_band_gap_eV": 1.8, "stable_charges": null, "transition_levels": [{"charges": "0/-1", "above_valence_band_eV": 0.22, "below_conduction_band_eV": 1.59, "kind": "probably a shallow acceptor"}, {"charges": "-1/-2", "above_valence_band_eV": 0.48, "below_conduction_band_eV": 1.32}], "formation_energy_with_fermi_level_at_valence_band_top_eV": {"0": 1.54, "-1": 1.76, "-2": 2.23}, "formation_energy_with_fermi_level_in_mid_gap_eV": 0.43, "growth_for_these_energies": {"favours_the_defect": "most", "chemical_potentials_from_elements_at_0_K_eV": {"Zn": -1.17}, "in_equilibrium_with": ["solid Ga₂Te₅ from the Materials Project", "solid Ga₂Te₃ from the Materials Project"]}, "opposite_growth": {"chemical_potentials_from_elements_at_0_K_eV": {"Zn": -0.67}, "in_equilibrium_with": ["solid ZnTe from the Materials Project", "solid GaTe from the Materials Project"], "adds_to_formation_energy_eV": 0.49}, "unpaired_electrons": {"0": 2, "-1": 1, "-2": 0}}, "ground_state": {"method": "r²SCAN+rVV10", "program": "our DFT code", "energy_above_hull_meV_per_atom": 0, "magnetic_order": "none"}, "notes_on_the_results": {"notes": ["Aligned by the mean electrostatic potential, HSE06's valence-band top lies 0.21 eV below r²SCAN+rVV10's, and its conduction-band bottom 0.22 eV above r²SCAN+rVV10's, whose gap is 1.37 eV with the supercell's settings. These values leave out spin–orbit coupling, which narrows the ground state's gap by 0.27 eV. Unless it is said below, a deep level stays put while those edges move, so its depth changes by that edge's shift.", "No positive state was found to be stable in the gap (though the crossing (+2/0) lies only 0.02 eV inside the valence band). At a charge of 0 and −1 the hole has a wide orbital made of the band's own states, so that hole's energy is counted from the valence-band top, and moves with it from r²SCAN to HSE06.", "At a charge of −2, its 4 nearest Te (at first 2.65 Å away) move about 0.2 Å inwards. At a charge of −1, with one unpaired electron and 51% of the atoms' spin on two Te, its 4 nearest Te (at first 2.65 Å away) move by 0.1 to 0.4 Å inwards. At a charge of 0, with two unpaired electrons and 55% of the atoms' spin on four Te, its 4 nearest Te (at first 2.65 Å away) move by 0.1 to 0.4 Å inwards.", "At a charge of +2 it or the atoms near it can rearrange, but the best such structure that was found misses being stable by 0.05 eV where it comes nearest: one Te atom nearby moves 1.5 Å towards the site, and then has 1 Ga at 2.81 Å and 2 Te at 2.86 to 3.08 Å.", "Where a closed shell's last filled and first empty orbitals lay close in energy and were at least partly localised, our DFT code relaxed it in r²SCAN+rVV10 both without spin and as a triplet. For the charge of +2, where they lay 0.39 eV apart, the triplet lies 0.39 eV higher than the closed shell once the spread carriers have moved with the band edges (0.03 eV lower before). So the spin at +2 is unsure in r²SCAN+rVV10. No state with opposed spins and no net moment was sought.", "The following capture's numbers are only for information, and aren't settled, since a carrier has a wide orbital, which so small a cell confines. At a charge of −1 the defect can capture an electron from the conduction-band bottom, which frees 1.32 eV. The atoms then move, by 3.6 amu^½ Å in mass-weighted distance, and give 0.11 eV to phonons, so the emission peaks at 1.21 eV. Of that relaxation, 0.02 eV is the correction for the cell's size, mostly for the ions' polarisation beyond it. The motion and its forces are only those within the cell. By the forces that set off that motion, the phonons' mean energy is 17 meV, and so the Huang–Rhys factor is 6.8. That makes the band 0.10 eV wide at half its height in the cold, and 0.18 eV at 300 K. The two states' parabolas cross 3.2 eV up, which is the classical barrier to capture without light. Any error in HSE06's gap passes into these energies.", "At a charge of 0 or above, the vacancy's holes can bond the anions around it in many ways. So further starting structures brought those anions together, or moved one towards the empty site. The most promising new structures, if any, were also relaxed in r²SCAN+rVV10, and count where it finds them clearly lower. A still lower one isn't ruled out. For the charge of +3, each of two holes has 61% or 62% of its orbital on two atoms, led by one of the host's Te atoms 2.8 Å from the defect. So it is counted as deep, and isn't moved with the valence-band top, unlike the wide hole at that charge. Its level is fairly near that band, though, and it may really follow part of that move. For the charge of +2, each of two holes has 61% of its orbital on two atoms, led by one of the host's Te atoms 2.8 Å from the defect. So it is counted as deep, and isn't moved with the valence-band top. Its level is fairly near that band, though, and it may really follow part of that move.", "This method gives each carrier all of its band edge's move from r²SCAN to HSE06, or none of it, though a carrier may really take a part. Carriers that several atoms near the defect share are given none, which may leave the calculated state too low at a charge of +3, +2 and +1. Carriers in a wide orbital are given all of it, which raises the calculated state by 0.2 eV at a charge of +3 and 0.2 eV at +1, and may be too much. That leaves the list of stable charges unsettled.", "These numbers aren't settled, and are only for information. The charges that came out stable are 0, −1 and −2.", "With the Fermi level at the valence-band top, the formation energy is 1.60 eV at a charge of +1. By these runs that charge is never stable, and in a larger cell the defect may not keep it.", "With the Fermi level less than 0.69 eV below the conduction-band bottom its energy is below zero, so it would form until it had pushed the Fermi level back.", "The level (0/−1) is probably shallow, since nearly all of its depth is the correction for the cell's size. Each charge's spin was chosen at a k-point that splits degenerate levels, and in PBEsol unless another came close there or a triplet was run as above, so a higher one may be the true one. Only the nearest neighbours are listed, so longer bonds may be left out.", "Separate calculations, on this crystal or similar ones, suggest that, at a charge of +3, the vacancy may have a lower structure than this search found, in which an atom of another element has left its own site for the empty one. So the values that this is estimated to change most aren't given, and others may be off by some tenths of an eV. The other values and notes are for the structures that were found, which may persist behind a barrier that wasn't calculated."]}, "run_times": {"this_property": ["Our DFT code, r²SCAN single point, 2 runs (7 atoms): 6 s (4×4×4 k-mesh) and 13 s (200 k-points) on 4 vCPUs.", "Our DFT code, r²SCAN single point with band energies, 2 runs (7 atoms, 4×4×4 k-mesh): 8 s (bands at 27 k-points) and 18 s (bands at 62 k-points) on 4 vCPUs.", "Our DFT code, HSE06 single point with band energies (7 atoms, 75 k-points, bands at 4 k-points): 1.8 min on 16 vCPUs (AMD EPYC).", "Our DFT code, r²SCAN single point with band energies (7 atoms, 5×5×5 k-mesh, bands at 4 k-points): 9 s on 4 vCPUs (AMD EPYC).", "Our DFT code, r²SCAN DFPT Γ-point phonons, permittivity and Born charges with their ground state (7 atoms, 75 k-points, 7×7×7 k-mesh for the density and further k-points of its own for the field's response): 65 s on 16 vCPUs (AMD EPYC).", "pydefect, finite-size charge corrections, 28 runs: 2 to 3 s each on 4 vCPUs, summing to 63 s.", "Our DFT code, r²SCAN+rVV10 relaxation of a supercell's atoms, to compare its spins, 2 runs (55 atoms, 1 k-point): 2.7 min (3 steps) and 12 min (spin-polarised, 5 steps) on 4 vCPUs (Intel Xeon).", "Its runs, timed or not, include those on the perfect crystal, and any on an element, but not those behind its hull of competing phases."]}}